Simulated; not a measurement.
{"formula": "RbPuF4", "space_group": "Pnma", "property": "relaxed structure and formation energy", "method": {"name": "r²SCAN", "program": "dft", "known_error": "On compounds of Pa to Cm in our tests, with or without rVV10, it missed over 50 measured formation enthalpies by 0.07 to 0.08 eV per atom and 147 volumes by 2.2% on average."}, "notes": ["A learned potential took the relaxation's first steps, and DFT finished it. No distortion of lower symmetry was looked for, except any that an order of spins or orbitals brings, so the crystal may be unstable against one.", "The values with spin–orbit coupling rest on a further run, with no atom moved and the spins started along c. All the others leave it out. With Pa to Cm we haven't tested the coupling's effect on the formation energy against measurement, and it can differ much between functionals and between programs.", "The hull is built from a list of measured and predicted phases of these elements, in the same method. Most of those were relaxed by a learned potential and then loosely by DFT, which in a few left the potential's cell as it was.", "In our tests the cohesive energies of Th to Cm missed by up to 1 eV per atom.", "The density takes Pu's mass number as 244.", "A label such as F1 counts that element's sites, in the structure's order.", "The formation energy is relative to bcc Rb, distorted δ-Pu (not its usual form, antiferromagnetic in r²SCAN, unlike the real metal) and F₂ molecules.", "Our list of phases has no other structure of this formula, so none was compared.", "A partly filled 5f shell has several states in r²SCAN, and a calculation can end in one that is up to 0.1 eV per atom above the lowest, with another gap and another ranking of the magnetic orders.", "The moments on plutonium are the spins alone, without the orbital moment, which opposes the spin and is usually as large or larger. The real moments on plutonium, and their order, may be quite different, or they may vanish. With five 5f electrons plutonium's real moment is about 1 μB at most, and with six it is zero, so a larger spin here doesn't mean a larger real moment.", "Plutonium has no stable isotope, so this crystal is radioactive.", "Its gap is called direct or indirect in the zone of the magnetic cell, which is twice as large as the crystal's primitive cell and folds its bands. r²SCAN puts the filled 5f levels of plutonium too high and the empty ones too low, so the real gap may be much wider than r²SCAN's, as it was by 1.5 to 2 eV in our tests of three dioxides.", "r²SCAN can choose the wrong magnetic order, or give one to a crystal that really has none."], "values": {"formation_energy_eV_per_atom": -3.783, "energy_above_hull_meV_per_atom": 0, "cohesive_energy_eV_per_atom": 5.03, "band_gap_eV": 0.78, "gap_is_direct": true, "least_direct_gap_eV": 0.78, "density_g_per_cm3": 6.91, "volume_Å3_per_atom": 16.23, "magnetic_order": "antiferromagnetic", "kind_of_order_is_decided_in_this_method": true, "net_moment_μB_per_formula_unit": 0.0, "formation_energy_with_spin_orbit_eV_per_atom": -3.764, "band_gap_with_spin_orbit_eV": 0.71, "dimensions_of_bonding": 3, "is_polar": false, "nearest_neighbours_Å": {"Pu–F": 2.29, "Rb–F": 2.7}, "neighbours": {"Rb": "9 F (7 at 2.70 to 2.87 and 2 at 3.28 Å)", "Pu": "9 F at 2.29 to 2.58 Å", "F1": "1 Pu at 2.29 Å and 4 Rb (2 at 2.82 and 2 at 2.85 Å)", "F2": "2 Pu at 2.37 Å (106° apart) and 2 Rb at 2.70 and 2.87 Å", "F3": "3 Pu (1 at 2.48 and 2 at 2.58 Å) and 2 Rb at 3.28 Å", "F4": "3 Pu (2 at 2.45 and 1 at 2.49 Å) and 1 Rb at 2.74 Å"}, "shortest_distances_of_other_pairs_Å": {"Rb–Rb": 3.63, "Pu–Pu": 3.8}, "lowest_mixture_of_other_formulas": [{"formula": "Rb2PuF5", "space_group": "Pnma", "share_of_atoms": 0.667, "formation_energy_eV_per_atom": -3.571, "structure_is_from": "Alexandria"}, {"formula": "PuF3", "space_group": "P6_3cm", "share_of_atoms": 0.333, "formation_energy_eV_per_atom": -4.194, "structure_is_by_analogy": true}], "energy_above_that_mixture_meV_per_atom": -5}, "structure": {"cell": {"a": 6.44, "b": 3.797, "c": 15.933}, "sites": [["Rb", "4c", 0.2252, 0.25, 0.1977], ["Pu", "4c", 0.2515, 0.25, 0.9404], ["F", "4c", 0.0986, 0.25, 0.8109], ["F", "4c", 0.1089, 0.25, 0.3713], ["F", "4c", 0.1339, 0.25, 0.5397], ["F", "4c", 0.4878, 0.25, 0.4451]], "relaxed_in": "r²SCAN", "before_relaxation": {"source": "a calculated one from the Alexandria database", "space_group": "Pnma", "cell": {"a": 6.482, "b": 3.821, "c": 16.224}, "sites": [["Rb", "4c", 0.2242, 0.25, 0.1982], ["Pu", "4c", 0.2521, 0.25, 0.9413], ["F", "4c", 0.1006, 0.25, 0.8127], ["F", "4c", 0.1098, 0.25, 0.3717], ["F", "4c", 0.1304, 0.25, 0.5395], ["F", "4c", 0.4942, 0.25, 0.4458]]}}, "notes_on_the_results": {"notes": ["Through its 9 F, Pu shares faces with 2 Pu, and edges with 4 Pu. That count leaves out Rb.", "The relaxed crystal is itself among the listed phases, one built by analogy with a form of RbCeF₄."]}, "run_times": {"relaxation_and_ground_state": ["The learned potential PET-OMat, first guess at the structure, which DFT may not use (24 atoms): 11 s on 4 vCPUs (AMD EPYC).", "r²SCAN single point, 6 runs (24 atoms, spin-polarised): from 1.7 min (36 k-points, light settings) to 2.7 min (30 k-points, light settings) on 4 vCPUs (Intel Xeon), summing to 13 min.", "r²SCAN single point, 13 runs (spin-polarised): from 27 s (24 atoms, 30 k-points, light settings) to 5.7 min (48 atoms, 48 k-points) on 16 vCPUs, summing to 25 min.", "r²SCAN relaxation (24 atoms, 48 k-points, spin-polarised, 6 steps): 5.4 min on 16 vCPUs (Intel Xeon).", "r²SCAN single point with band energies, 3 runs (48 atoms, spin-polarised): from 1.8 min (48 k-points, bands at 30 k-points) to 10 min (48 k-points, bands at 96 k-points) on 16 vCPUs, summing to 14 min.", "r²SCAN+SOC single point with band energies (48 atoms, 18 k-points, bands at 18 k-points): 47 min on 16 vCPUs (Intel Xeon).", "Together these used 25 vCPU-hours."]}}